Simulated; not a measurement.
{"formula": "OsBr6F2", "space_group": "P2_1/c", "property": "one free layer's structure and bands, and the energy to peel it off the crystal", "method": {"name": "r²SCAN+rVV10, with HSE06 for the gap that is marked so", "program": "dft", "known_error": "Layers with moments or a Hubbard U are all but untested against measurement, and in our tests of r²SCAN+rVV10 on others its exfoliation energies lay within the wide scatter of measurements for three crystals and 35% under the one measurement for a fourth, the gaps of 11 monolayers were on average a fifth narrower than tunnelling spectra give on a substrate (which itself narrows them), and the ionisation energies of three dichalcogenides were within 0.15 eV of the usual values on a substrate, so that with the narrow gaps their affinities came out 0.4 to 0.6 eV too large, while wide-gap BN's ionisation energy was 1.5 eV too small. Those tests were all without HSE06."}, "notes": ["Energies are for each Å² that the layer has in the crystal.", "X lies along the layer's a, and Y along its b.", "The layer's other figures leave out spin–orbit coupling.", "The free layer keeps the order of spins that it has within the crystal, though the crystal as a whole is antiferromagnetic, and no other was tried.", "The shortest contact between the crystal's layers is Br–F.", "The layer was relaxed with about 14 Å of vacuum between its images, keeping its symmetry, and wasn't tested for distortions or unstable vibrations.", "The space group and the ground state are the bulk crystal's, as are the sizes of the errors in the later notes, though their warnings about the method hold for the layer too.", "The remaining notes are on the crystal's structure and ground state.", "Without a U, the gap in r²SCAN+rVV10 of a compound with moments on an open d shell can be several times too narrow.", "With spin–orbit coupling a gap in r²SCAN+rVV10 is usually too narrow, so it needn't be nearer the real one than the gap without.", "The magnetic orders were compared without spin–orbit coupling, which is strong on Os, and can change which is lowest.", "r²SCAN+rVV10 can choose the wrong magnetic order, or give one to a crystal that really has none."], "caution": "Some of these results are doubtful; see the notes after them.", "structure": {"free_layer": {"layer_group_in_its_standard_setting": "p2_1/b11", "cell": {"a": 7.337, "b": 14.301, "gamma": 90.0}, "columns": ["element", "x", "y", "height_Å", "moment_within_its_sphere_μB"], "atoms": [["Os", 0.0, 0.0, 0.0, 0.88], ["Os", 0.5, 0.5, 0.0, 0.88], ["Br", 0.1705, 0.1259, -1.234, -0.01], ["Br", 0.3295, 0.6259, -1.234, -0.01], ["Br", 0.705, 0.054, -0.972, 0.02], ["Br", 0.795, 0.554, -0.972, 0.02], ["Br", 0.6793, 0.2178, -0.039, 0.01], ["Br", 0.8207, 0.7178, -0.039, 0.01], ["Br", 0.1793, 0.2822, 0.039, 0.01], ["Br", 0.3207, 0.7822, 0.039, 0.01], ["Br", 0.205, 0.446, 0.972, 0.02], ["Br", 0.295, 0.946, 0.972, 0.02], ["Br", 0.6705, 0.3741, 1.234, -0.01], ["Br", 0.8295, 0.8741, 1.234, -0.01], ["F", 0.0356, 0.9241, -1.511, 0.19], ["F", 0.4644, 0.4241, -1.511, 0.19], ["F", 0.5356, 0.5759, 1.511, 0.19], ["F", 0.9644, 0.0759, 1.511, 0.19]], "relaxed_in": "r²SCAN+rVV10"}, "bulk_crystal": {"cell": {"a": 7.866, "b": 7.144, "c": 8.937, "beta": 107.59}, "sites": [["Os", "2a", 0, 0, 0], ["Br", "4e", 0.159, 0.1953, 0.5353], ["Br", "4e", 0.2671, 0.6925, 0.5029], ["Br", "4e", 0.4469, 0.1897, 0.7544], ["F", "4e", 0.0454, 0.5275, 0.7186]], "relaxed_in": "r²SCAN+rVV10", "starting_structure": "a calculated one from the Alexandria database"}}, "values": {"exfoliation_energy_meV_per_Å2": null, "layer_band_gap_eV": null, "layer_spacing_in_the_crystal_Å": 4.3, "shortest_contact_between_layers_Å": 3.13}, "ground_state": {"method": "r²SCAN+rVV10", "program": "dft", "energy_above_hull_meV_per_atom": 48, "magnetic_order": "antiferromagnetic"}, "notes_on_the_results": {"notes": ["The state of the free layer is in doubt, since its cell was still changing at our limit on its steps. So the relaxed layer's figures are unreliable, and none is given as a value. Its structure is given as its runs left it.", "The layer changes its shape when it's freed, with atoms moving by up to 0.7 Å.", "The layer's gap comes out indirect, with its valence top at X and its conduction bottom at Γ, but by under 0.1 eV, too little for the method to settle.", "In HSE06, by the DFT code, at the same positions and without spin–orbit coupling, the layer's gap is 1.84 eV. The crystal's gap in HSE06 is 1.74 eV.", "In the DFT code's r²SCAN+rVV10, the layer's gap is 0.72 eV with spin–orbit coupling and 0.81 eV without. The run with the coupling was started with the spins along the layer's normal.", "The remaining notes are on the crystal's structure and ground state.", "The ground state's band edges weren't searched for again with spin–orbit coupling, so its gap with that may be too wide."]}, "run_times": {"this_property": ["r²SCAN+rVV10 single point, 14 runs (spin-polarised): from 32 s (18 atoms, 15 k-points, cell with vacuum) to 2.0 min (36 atoms, 50 k-points) on 16 vCPUs, summing to 19 min.", "r²SCAN+rVV10 relaxation in a fixed cell, 11 runs (18 atoms, 10 k-points, spin-polarised, cell with vacuum): from 27 s (5 steps) to 89 s (7 steps) on 16 vCPUs, summing to 11 min.", "r²SCAN+rVV10 single point with band energies, 5 runs (18 atoms, spin-polarised, cell with vacuum): from 32 s (8 k-points, bands at 17 k-points) to 2.5 min (15 k-points, bands at 46 k-points) on 16 vCPUs, summing to 9.2 min.", "HSE06 single point with band energies, 2 runs (spin-polarised): 78 s (18 atoms, 4 k-points, bands at 1 k-point, cell with vacuum) and 1.9 min (36 atoms, 8 k-points, bands at 2 k-points) on 32 vCPUs (Intel Xeon).", "r²SCAN+rVV10+SOC single point with band energies (18 atoms, 8 k-points, bands at 17 k-points, cell with vacuum): 1.9 min on 16 vCPUs (Intel Xeon).", "Together these used 13 vCPU-hours."]}}